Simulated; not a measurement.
{"fragment": "CH3NCH", "formula": "C2H4N", "face": "Al₃Ta(110)", "about": "Part of a network of reactions for the thermal atomic layer deposition of Al3Ta on itself. The slab was cut from the crystal at rev-vdW-DF2's lattice (a = 3.846, c = 8.550 Å), and is 8.1 Å thick, with its lowest 57% of atoms held and Al outermost. In rev-vdW-DF2 it had the lowest surface energy of 23 endings of 9 low-index faces that aren't polar, each in its smallest cell, at chemical potentials midway between those of the film's equilibria with its two neighbouring solids. In rev-vdW-DF2's tests of this slab with Cl, CO and an adatom, a finer k-mesh than the energies' moved an energy of adsorption by up to 0.01 eV (0.7%), a wider cell (where the site was the same) by 0.01 eV (0.6%), and more held layers by 0.04 eV (2.3%), where the percentages are of those energies' mean size.", "method": "Plane-wave PAW DFT. rev-vdW-DF2 made the structures and vibrations, from starts that learned potentials proposed, and r²SCAN+rVV10, optB88-vdW and RPBE are single points on those structures. optB88-vdW is close kin to rev-vdW-DF2, so their agreement shows little, and RPBE has no dispersion, so it binds large fragments too weakly. A star marks what is adsorbed. Each fragment is alone in its cell on a clean face, where a film that grows is crowded and rough. Energies are electronic, with no zero-point energy unless they say so. The slab is Al66Ta18, with its lowest 48 atoms held, in a cell of 1.40 nm² by 25 Å, with a dipole correction. Its k-mesh is 2×2 shifted for structures and 3×3 for energies, which are extrapolated from a Gaussian smearing of 0.2 eV. Each energy had a search for lower electronic states. rev-vdW-DF2's also tested for a magnet, and the other methods have spin only where it found one. Free molecules and solids were relaxed in rev-vdW-DF2 too, in cells and meshes of their own, and each method has one cutoff for them and the slab. Atoms count as bonded within 1.22 times the sum of their covalent radii plus 0.1 Å, and hollows of different stacking aren't told apart. Wavenumbers are with the slab held still, so by the reduced mass the stretch of a bond to one of its atoms is too low, by up to about half where that atom is much the lighter.", "search": "The learned potential PET-MAD relaxed 112 starts, which were made by docking it at random sites. It then tried 64 changes to the lowest. Another learned potential relaxed 144 more starts. DFT relaxed 3 of the proposed structures.", "known_errors": ["Against 9 binding energies of H, O and small molecules on Ru, Rh and Ir, derived from measurements, the mean absolute error was 0.33 eV (29% of the mean size) in rev-vdW-DF2, 0.49 (43%) in r²SCAN+rVV10, 0.33 (29%) in optB88-vdW and 0.29 (25%) in RPBE. In rev-vdW-DF2, all of them were too strong. RPBE's error is mostly that of NH₃ and two alkanes, which it binds too weakly or not at all. In rev-vdW-DF2, 7 differences between them of over 0.2 eV (0.61 on average) were 25% off, and 100% had the right sign. So rev-vdW-DF2 missed our pass mark (0.2 eV and 25%, with differences under 50% off and 85% right in sign). Trends between faces are barely tested. No measured case had a halogen, a precursor or a large ligand, or was on Mo or a compound.", "A random 75 early fragments were searched again, about three times as hard and from another seed. In rev-vdW-DF2 that found a state over 0.1 eV lower (3% of a mean formation energy) in 6 of them, by at most 0.8 eV. The larger ones among them had had about 50 to 65 starts on PET-MAD, where later ones have 112."], "formation_energy_eV": {"reaction": "2 CH4(g) + NH3(g) → CH3NCH* + 3.5 H2(g)", "rev-vdW-DF2": 2.07, "r²SCAN+rVV10": 2.42, "optB88-vdW": 1.93, "RPBE": 2.82, "range": "0.89 eV, 39% of their mean size (0.49 eV without RPBE)", "signs": "agree"}, "in_rev-vdW-DF2": {"bonded": "C to 1 Al; N to 1 Al", "bonds_to_the_slab_Å": {"C1–Al(s)": [2.04], "N3–Al(s)": [1.99]}, "own_bonds_Å": {"C1–H2": 1.11, "C1–N3": 1.3, "N3–C4": 1.46, "C4–H5": 1.1, "C4–H6": 1.1, "C4–H7": 1.1}, "bader_charge_e": -0.9, "bader_charges_e": {"C1": 0.07, "H2": 0.01, "N3": -1.37, "C4": 0.32, "H5": 0.03, "H6": 0.02, "H7": 0.03}, "work_function_eV": {"clean": 4.01, "with_it": 3.61}, "largest_move_of_a_slab_atom_Å": 0.17, "poses_and_their_eV_above_it_on_the_structures_mesh": [["C to 1 Al; N to 1 Al", 0.0], ["C to 1 Al and 1 Ta; N to 2 Al", 0.17], ["C to 1 Al and 1 Ta; N to 1 Al and 1 Ta", 0.49]], "structure_Å": "C1 0.00 0.00 1.99; H2 -0.48 0.25 2.95; N3 1.30 -0.03 1.98; C4 2.11 0.25 3.15; H5 2.78 -0.60 3.35; H6 1.49 0.45 4.03; H7 2.75 1.13 2.95; Al(s) -0.86 -0.28 0.16; Al(s) 1.97 -0.29 0.12"}, "run_times": ["a search for a fragment's poses with the learned potential PET-MAD (91 atoms): 571 s on 16 vCPUs (AMD EPYC).", "relaxations with a learned potential, and not DFT (91 atoms): 22 s on one shared H100.", "rev-vdW-DF2 relaxation of a slab, 4 runs (84 to 91 atoms): 35 to 135 s each on 16 vCPUs (AMD EPYC, Intel Xeon).", "rev-vdW-DF2 single point on a slab, with a search for lower electronic states, 3 runs (84 to 91 atoms): 18 to 316 s each on 16 vCPUs (AMD EPYC, Intel Xeon).", "r²SCAN+rVV10 single point on a slab, with a search for lower electronic states, 2 runs (84 to 91 atoms): 126 to 135 s each on 16 vCPUs (AMD EPYC).", "optB88-vdW single point on a slab, with a search for lower electronic states, 2 runs (84 to 91 atoms): 29 to 49 s each on 16 vCPUs (AMD EPYC).", "RPBE single point on a slab, with a search for lower electronic states, 2 runs (84 to 91 atoms): 28 to 58 s each on 16 vCPUs (AMD EPYC).", "rev-vdW-DF2 force constants of an adsorbate by finite differences in the DFT code, 2 runs (91 atoms): 234 to 1,413 s each on 16 vCPUs (AMD EPYC, Intel Xeon)."]}